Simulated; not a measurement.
{"formula": "Ti2Ni2GaSb", "space_group": "I-42d", "property": "piezoelectric response", "method": {"name": "r²SCAN, from the Berry phases and stresses of strained cells, the Born charges and the vibrations at Γ, at 0 K", "program": "dft", "known_error": "In our tests of r²SCAN on three crystals like wurtzite, d₃₃ was 2 to 20% from the measured one, and a soft crystal's coefficients, or those whose electrons' and atoms' parts largely cancel, can be much further off."}, "notes": ["The coefficients are the independent ones of one domain, in Voigt's notation, with x along a and y in the plane of a and b. e is for a held strain, and d for a free crystal. Both change sign in the inverted crystal.", "The values leave out spin–orbit coupling.", "The remaining notes are on the crystal's structure and ground state.", "In an intermetallic compound, boride, carbide or silicide of a transition metal, the gap in r²SCAN can be too wide as well as too narrow."], "values": {"largest_longitudinal_e_C_per_m2": 0.47, "largest_longitudinal_d_pC_per_N": 2.8, "largest_shear_d_pC_per_N": 5.3, "size_of_hydrostatic_d_pC_per_N": 0.0, "largest_longitudinal_g_mV_m_per_N": 11.1, "largest_thickness_coupling_k2_percent": 0.3, "largest_shear_thickness_coupling_k2_percent": 0.8, "largest_clamped_film_e31f_C_per_m2": 0.47, "largest_harvesting_figure_GPa": 0.88, "e_C_per_m2": {"e14": 0.39, "e36": 0.45}, "d_pC_per_N": {"d14": 4.7, "d36": 5.3}, "elastic_constants_GPa": {"C11": 250, "C12": 90.9, "C13": 89.4, "C33": 246, "C44": 83.8, "C66": 84.5}}, "structure": {"cell": {"a": 5.783, "c": 11.537}, "sites": [["Ti", "8c", 0, 0, 0.2422], ["Ni", "8d", 0.2453, 0.25, 0.125], ["Ga", "4a", 0, 0, 0], ["Sb", "4b", 0, 0, 0.5]], "relaxed_in": "r²SCAN", "starting_structure": "a calculated one from the Open Quantum Materials Database"}, "ground_state": {"method": "r²SCAN", "program": "dft", "energy_above_hull_meV_per_atom": 0, "magnetic_order": "none"}, "notes_on_the_results": {"notes": ["The longitudinal e is largest in size along (x, y, z) = (0.58, 0.58, 0.58), at +0.47 C/m². Of that, +0.20 comes from the electrons with the atoms held, and +0.27 from the atoms' shifts, to which the vibration at 260 cm⁻¹ (53% Ni, 32% Ti and 12% Sb, by kinetic energy) gives +0.17.", "A plate's most nearly longitudinal thickness vibration has a coupling k² of up to 0.3%, with the plate's normal along (x, y, z) = (0.58, 0.58, 0.58). Along it, the static permittivity with the cell held is 28.5, and the stiffness against stretching is 255 GPa. A shear thickness vibration's k² is up to 0.8%, with the normal along (x, y, z) = (0.71, 0.00, 0.71). Its motion is along (x, y, z) = (0.00, 1.00, 0.00), with an e of 0.42 C/m² in size and a stiffness at zero field of 84.2 GPa. The static permittivity along that normal is 28.5.", "In a film that its substrate holds in the plane, the transverse coefficient e₃₁,f, which is the charge on its faces for a stretch in the plane, is up to 0.47 C/m² in size, with the film's normal along (x, y, z) = (0.40, 0.40, 0.82). With that normal, e₃₁,f is −0.47 C/m² for a stretch along (x, y, z) = (0.71, −0.71, 0.00), against −0.07 for one across that. Of the −0.47, −0.20 comes from the electrons with the atoms held, and −0.27 from the atoms' shifts, which follow the vibration at 231 cm⁻¹ (50% Ga and 33% Ni, by kinetic energy). The harvesting figure e₃₁,f²/ε is up to 0.88 GPa, with the normal along (x, y, z) = (0.40, 0.40, 0.82), where the film's relative permittivity is 28.7.", "In size, the largest longitudinal d is 2.8 pC/N, along (x, y, z) = (0.58, 0.58, 0.58). The largest voltage coefficient g of a plate with electrodes on its faces, which is d over the free crystal's permittivity, both along its normal, is 11.1 mV m/N, along (x, y, z) = (0.58, 0.58, 0.58). The largest shear coefficient of any cut is 5.3 pC/N in size, with the field along c, and the shear in the plane normal to the field. The crystal isn't polar, so an equal pressure on all sides gives no polarisation."]}, "run_times": {"this_property": ["r²SCAN DFPT Γ-point phonons, permittivity and Born charges with their ground state (12 atoms, 200 k-points, further k-points of its own for the field's response): 89 s on 16 vCPUs (AMD EPYC).", "r²SCAN single point with Berry-phase polarisation (12 atoms, 8×8×8 k-mesh): 78 s on 4 vCPUs (Intel Xeon).", "r²SCAN single point with Berry-phase polarisation, 4 runs (12 atoms, 8×8×8 k-mesh): 34 to 53 s each on 16 vCPUs (Intel Xeon), summing to 3.0 min.", "Together these used 76 vCPU-minutes."]}}